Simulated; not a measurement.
{"formula": "YAl3N4", "space_group": "Cm", "property": "a dopant's or impurity's charge states, levels and formation energy", "of": {"defect": "Na on Al's site", "site": ["Al", "2a", 0.7508, 0, 0.414]}, "series": ["Guests on Al's site in YAl3N4 (Cm)", "Na on Al's site in different crystals"], "results": {"r²SCAN": {"method": {"name": "r²SCAN supercell at one k-point, searched from several starting structures in PBEsol, corrected for its size, and set against HSE06's band edges, with the energies of the states that are stable or nearly so from a larger supercell of 144 atoms", "program": "VASP 6.6.1 for the supercells and the alignment of the band edges, and our DFT code for the host's permittivities, gap in HSE06 and competing phases, with our own scripts for the search, the relaxations and the size correction", "known_error": "As it's run here, against 16 measured levels of s and p elements on a site (12 in Si or Ge), this method was 0.09 eV off on average, or 7% of the gap (34% at worst), where guessing mid-gap is 31% off. That passed our mark. It gave no value for 2 more. The tests of the method as it's run here weren't blind: the calculation, and our rules for which values count, were refined after results on those cases had been seen, though nothing was fitted to them. Formation energies were checked only for 8 interstitial 3d metals in Si, and were 0.43 eV (16%) from measured ones on average, and mostly too low.", "formation_energies": "They are VASP's, all raised by 0.01 eV, which is our DFT code's difference from it on single points at a charge of −2, each with its own elements. That is because VASP's PAW files here are lighter."}, "values": {"host_band_gap_in_HSE06_eV": 3.71, "stable_charges": [0, -1, -2], "further_charges_may_be_stable": true, "transition_levels": [{"charges": "0/-1", "above_valence_band_eV": 1.25, "below_conduction_band_eV": 2.46}, {"charges": "-1/-2", "above_valence_band_eV": 1.51, "below_conduction_band_eV": 2.2}], "formation_energy_with_fermi_level_at_valence_band_top_eV": {"0": 3.26, "-1": 4.51, "-2": 6.02}, "formation_energy_with_fermi_level_in_mid_gap_eV": 2.31, "growth_for_these_energies": {"favours_the_defect": "most", "chemical_potentials_from_elements_at_0_K_eV": {"Na": 0.0, "Al": -2.23}, "in_equilibrium_with": ["the phases into which the crystal would decompose, in its place", "N₂ gas at 1000 K and 1 bar", "elemental Na", "solid AlN from the Materials Project"]}, "unpaired_electrons": {"0": 0, "-1": 1, "-2": 0}, "capture_of_a_carrier": {"charge_before": -1, "captures": "electron", "zero_phonon_line_eV": 2.2, "relaxation_energy_eV": 0.56, "mean_phonon_energy_meV": 66, "huang_rhys_factor": 8.5, "classical_barrier_to_nonradiative_capture_eV": 1.21, "emission_peak_if_radiative_eV": 1.64, "emission_width_at_300_K_eV": 0.49}}, "bader_charges": {"method": "Bader's partition of r²SCAN's density in our DFT code, on VASP's structures and spins, in units of e. They are usually much smaller than formal charges.", "by_the_cell's_charge": {"+4": {"guest": 0.84, "atom_that_it_replaces": 2.48, "nearest_neighbours": [{"element": "N", "count": 4, "mean_charge": -1.95, "in_the_perfect_crystal": -2.41}]}, "+1": {"guest": 0.81, "atom_that_it_replaces": 2.48, "nearest_neighbours": [{"element": "N", "count": 5, "mean_charge": -1.92}]}, "0": {"guest": 0.81, "atom_that_it_replaces": 2.48, "nearest_neighbours": [{"element": "N", "count": 5, "mean_charge": -2.04}]}, "−1": {"guest": 0.81, "atom_that_it_replaces": 2.48, "nearest_neighbours": [{"element": "N", "count": 4, "mean_charge": -2.15, "in_the_perfect_crystal": -2.36}]}, "−2": {"guest": 0.81, "atom_that_it_replaces": 2.48, "nearest_neighbours": [{"element": "N", "count": 4, "mean_charge": -2.29, "in_the_perfect_crystal": -2.36}]}}}, "second_code": {"method": "Our DFT code repeated the stable states in r²SCAN as single points on VASP's structures and spins, with its own PAW files and its own energies of the elements. It then searched each for a lower electronic state, with the spin free and the atoms held. The structures, the band edges, any change in a larger supercell and any hydrogen-like estimate are taken from the first calculation, so those aren't checked.", "levels_above_valence_band": {"(0/−1)": {"VASP_eV": 1.25, "dft_eV": 1.25, "difference_as_percent_of_the_gap": -0.2}, "(−1/−2)": {"VASP_eV": 1.51, "dft_eV": 1.49, "difference_as_percent_of_the_gap": -0.6}}, "formation_energy_from_the_elements_in_mid_gap": {"VASP_eV": 4.53, "dft_eV": 4.54, "difference_as_percent": 0.2}, "search_by_charge": {"+4": "It found no state more than 0.05 eV lower.", "+1": "It found no state more than 0.05 eV lower.", "0": "It found no state more than 0.05 eV lower.", "−1": "It found no state more than 0.05 eV lower.", "−2": "It found no state more than 0.05 eV lower."}}, "g0w0": {"method": "Our DFT code ran G₀W₀ from r²SCAN, without spin–orbit coupling, on the host's own cell, with a k-mesh of 4×3×4, and on the defect's closed shells, with the supercell's 72 sites and one k-point. A closed shell's quasiparticle gives the level with the atoms held, and our own code corrects that for the cell's size, taking its charge as a point. VASP's energy of the relaxation that follows is added where an electron leaves, and subtracted where one arrives. A level that takes several electrons at once is the mean of its steps. These levels weren't converged in the cell's size or checked against measurements, and a d or f level can depend strongly on the functional from which G₀W₀ starts.", "host's_gap_eV": 4.09, "levels": {"(0/−1)": {"r²SCAN's_level_as_percent_of_HSE06's_gap": 34, "G₀W₀'s_level_above_its_valence_band_eV": 1.49, "as_percent_of_its_gap": 36, "steps": [{"from_charge": 0, "to_charge": -1, "G₀W₀'s_level_with_the_atoms_held_eV": 4.32, "r²SCAN's_relaxation_energy_eV": 2.76, "change_in_a_larger_supercell_eV": -0.08}]}, "(−1/−2)": {"r²SCAN's_level_as_percent_of_HSE06's_gap": 41, "G₀W₀'s_level_above_its_valence_band_eV": 1.35, "as_percent_of_its_gap": 33, "steps": [{"from_charge": -2, "to_charge": -1, "G₀W₀'s_level_with_the_atoms_held_eV": 1.01, "r²SCAN's_relaxation_energy_eV": 0.42, "change_in_a_larger_supercell_eV": -0.07}]}}}}, "HSE06": {"method": {"name": "HSE06 supercell at one k-point, with the atoms relaxed from where r²SCAN left them after a search in PBEsol, and corrected for its size, with r²SCAN's changes of energy in a larger supercell of 144 atoms", "program": "Our DFT code, after the semilocal runs in VASP 6.6.1, with our own scripts for the search, the relaxations and the size correction", "known_error": "As it's run here, against 18 measured levels of s and p elements on a site (13 in Si or Ge), this method was 0.08 eV off on average, or 9% of the gap (36% at worst), and mostly too high, where guessing mid-gap is 32% off. That passed our mark. The tests of the method as it's run here weren't blind: the calculation, and our rules for which values count, were refined after results on those cases had been seen, though nothing was fitted to them."}, "values": {"host_band_gap_eV": 3.73, "stable_charges": null, "transition_levels": [{"charges": "+4/0", "above_valence_band_eV": null, "below_conduction_band_eV": null}, {"charges": "0/-2", "above_valence_band_eV": 1.32, "below_conduction_band_eV": 2.41}]}}, "DD-RSH-CAM": {"method": {"name": "DD-RSH-CAM supercell at one k-point, with the atoms relaxed from where r²SCAN left them after a search in PBEsol, and corrected for its size, with r²SCAN's changes of energy in a larger supercell of 144 atoms", "program": "Our DFT code, after the semilocal runs in VASP 6.6.1, with our own scripts for the search, the relaxations and the size correction", "known_error": "As it's run here, against 16 measured levels of s and p elements on a site (13 in Si or Ge), this method was 0.10 eV off on average, or 10% of the gap (42% at worst), and mostly too high, where guessing mid-gap is 31% off. That passed our mark. It gave no value for 2 more. The tests of the method as it's run here weren't blind: the calculation, and our rules for which values count, were refined after results on those cases had been seen, though nothing was fitted to them."}, "values": {"host_band_gap_eV": 4.26, "stable_charges": null, "transition_levels": [{"charges": "+4/0", "above_valence_band_eV": null, "below_conduction_band_eV": null}, {"charges": "0/-1", "above_valence_band_eV": 1.54, "below_conduction_band_eV": 2.72}, {"charges": "-1/-2", "above_valence_band_eV": 1.86, "below_conduction_band_eV": 2.39}]}}}, "formation_energy_from_the_elements_in_mid_gap": {"about": "The guest comes from its element at 0 K, and any atom that it replaces returns to its own, so no compound limits their chemical potentials. The Fermi level is in the middle of HSE06's gap, and each method has its own lowest charge there. The elements have r²SCAN's structures and magnetic orders in each method, but for weak moments and moves worth under 0.05 eV, and any change that r²SCAN found in a larger supercell is added in each. Unless it's noted otherwise, the r²SCAN and rev-vdW-DF2 values are VASP's, shifted by our DFT code's difference from it on single points in r²SCAN. The HSE06 value comes from the same code and supercells as its levels, with no dispersion forces. The rev-vdW-DF2 value comes from single points in VASP on r²SCAN's structures and spins, at each charge within 0.5 eV of the lowest in r²SCAN. HSE06's and rev-vdW-DF2's formation energies haven't been checked against measurements.", "r²SCAN": {"program": "VASP, shifted towards our DFT code", "charge": -2, "energy_eV": 4.54}, "HSE06": {"no_value": "It isn't settled in this method."}, "rev-vdW-DF2": {"program": "VASP, shifted towards our DFT code", "charge": -2, "energy_eV": 4.44}, "agreement": {"on_the_sign": "they agree", "spread_eV": 0.1, "spread_as_percent_of_the_mean_size": 2}}, "explaining_quantities": {"about": "These are for the first supercell, and the charges that came out stable, except those whose energy is only an estimate. Each functional relaxes from the last one's structure, and stops once it's predicted to gain under 8 meV more (16 in r²SCAN, after its first step), so distances may be a few hundredths of an Å off its own minimum, or still the last one's. One k-point can split bonds that should be equal, by as much as 6% for a soft centre in a narrow gap, and so a splitting of that size doesn't show a real distortion. A guest's move off its site may be false too. Orbitals are Kohn–Sham ones at the supercell's one k-point, which misses the band edges, and count from that functional's own valence-band top with no correction for the cell's charge, so they aren't transition levels. The nearest atoms needn't all be bonded.", "host_band_edges_on_r²SCAN's_structure_with_the_mean_potentials_aligned": {"r²SCAN": {"valence_band_top_eV": 0.0, "conduction_band_bottom_eV": 2.99}, "HSE06": {"valence_band_top_eV": -0.67, "conduction_band_bottom_eV": 3.04}}, "host_static_permittivity_in_r²SCAN_principal_values": [9.7, 9.8, 11.6], "r²SCAN": {"moments_and_shares": "within VASP's atomic spheres", "nearest_atoms_of_the_replaced_atom_Å": {"N": [1.86, 1.95, 2.0, 2.0]}, "by_charge": {"+4": {"is_settled": false, "nearest_atoms_Å": {"N": [2.25, 2.39, 2.57, 2.68]}, "guest_off_its_site_Å": 1.73, "largest_move_of_a_host_atom_Å": 2.05, "the_cell's_moment_μB": 0, "highest_filled_orbital": {"eV": 0.04, "percent_on_the_guest": 0}, "lowest_empty_orbital": {"eV": 1.75, "percent_on_the_guest": 0}}, "+1": {"is_settled": false, "nearest_atoms_Å": {"N": [2.18, 2.18, 2.22, 2.31, 2.61]}, "guest_off_its_site_Å": 0.65, "largest_move_of_a_host_atom_Å": 0.93, "the_cell's_moment_μB": 1, "moment_on_the_guest_μB": 0.0, "highest_filled_orbital": {"eV": 0.14, "percent_on_the_guest": 2}, "lowest_empty_orbital": {"eV": 0.85, "percent_on_the_guest": 0}}, "0": {"nearest_atoms_Å": {"N": [2.18, 2.2, 2.2, 2.31, 2.64]}, "guest_off_its_site_Å": 0.61, "largest_move_of_a_host_atom_Å": 0.78, "the_cell's_moment_μB": 0, "highest_filled_orbital": {"eV": 0.25, "percent_on_the_guest": 1}, "lowest_empty_orbital": {"eV": 3.11, "percent_on_the_guest": 0}}, "-1": {"nearest_atoms_Å": {"N": [2.23, 2.29, 2.29, 2.36]}, "guest_off_its_site_Å": 0.22, "largest_move_of_a_host_atom_Å": 0.39, "the_cell's_moment_μB": 1, "moment_on_the_guest_μB": 0.0, "highest_filled_orbital": {"eV": 0.19, "percent_on_the_guest": 1}, "lowest_empty_orbital": {"eV": 0.65, "percent_on_the_guest": 1}}, "-2": {"nearest_atoms_Å": {"N": [2.25, 2.32, 2.33, 2.33]}, "guest_off_its_site_Å": 0.1, "largest_move_of_a_host_atom_Å": 0.37, "the_cell's_moment_μB": 0, "highest_filled_orbital": {"eV": 0.29, "percent_on_the_guest": 1}, "lowest_empty_orbital": {"eV": 3.81, "percent_on_the_guest": 0}}}}, "HSE06": {"moments_and_shares": "Hirshfeld's and Voronoi's, in our DFT code", "nearest_atoms_of_the_replaced_atom_Å": {"N": [1.86, 1.95, 2.0, 2.0]}, "by_charge": {"+4": {"is_settled": false, "nearest_atoms_Å": {"N": [2.24, 2.38, 2.59, 2.69]}, "guest_off_its_site_Å": 1.7, "largest_move_of_a_host_atom_Å": 2.07, "the_cell's_moment_μB": 0, "highest_filled_orbital": {"eV": 0.07, "percent_on_the_guest": 1}, "lowest_empty_orbital": {"eV": 2.84, "percent_on_the_guest": 2}}, "0": {"is_settled": false, "nearest_atoms_Å": {"N": [2.18, 2.19, 2.19, 2.32, 2.64]}, "guest_off_its_site_Å": 0.61, "largest_move_of_a_host_atom_Å": 0.77, "the_cell's_moment_μB": 0, "highest_filled_orbital": {"eV": 0.25, "percent_on_the_guest": 2}, "lowest_empty_orbital": {"eV": 3.95, "percent_on_the_guest": 0}}, "-2": {"is_settled": false, "nearest_atoms_Å": {"N": [2.26, 2.32, 2.33, 2.33]}, "guest_off_its_site_Å": 0.09, "largest_move_of_a_host_atom_Å": 0.38, "the_cell's_moment_μB": 0, "highest_filled_orbital": {"eV": 0.32, "percent_on_the_guest": 2}, "lowest_empty_orbital": {"eV": 4.58, "percent_on_the_guest": 1}}}}, "DD-RSH-CAM": {"moments_and_shares": "Hirshfeld's and Voronoi's, in our DFT code", "nearest_atoms_of_the_replaced_atom_Å": {"N": [1.86, 1.95, 2.0, 2.0]}, "by_charge": {"+4": {"is_settled": false, "nearest_atoms_Å": {"N": [2.24, 2.36, 2.61, 2.69]}, "guest_off_its_site_Å": 1.66, "largest_move_of_a_host_atom_Å": 2.11, "the_cell's_moment_μB": 0, "highest_filled_orbital": {"eV": 0.1, "percent_on_the_guest": 2}, "lowest_empty_orbital": {"eV": 3.76, "percent_on_the_guest": 2}}, "0": {"is_settled": false, "nearest_atoms_Å": {"N": [2.18, 2.19, 2.2, 2.32, 2.65]}, "guest_off_its_site_Å": 0.62, "largest_move_of_a_host_atom_Å": 0.77, "the_cell's_moment_μB": 0, "highest_filled_orbital": {"eV": 0.28, "percent_on_the_guest": 3}, "lowest_empty_orbital": {"eV": 4.62, "percent_on_the_guest": 0}}, "-1": {"is_settled": false, "nearest_atoms_Å": {"N": [2.23, 2.29, 2.3, 2.44]}, "guest_off_its_site_Å": 0.23, "largest_move_of_a_host_atom_Å": 0.42, "the_cell's_moment_μB": 1, "moment_on_the_guest_μB": 0.01, "highest_filled_orbital": {"eV": 0.3, "percent_on_the_guest": 3}, "lowest_empty_orbital": {"eV": 2.7, "percent_on_the_guest": 3}}, "-2": {"is_settled": false, "nearest_atoms_Å": {"N": [2.27, 2.33, 2.34, 2.34]}, "guest_off_its_site_Å": 0.09, "largest_move_of_a_host_atom_Å": 0.38, "the_cell's_moment_μB": 0, "highest_filled_orbital": {"eV": 0.35, "percent_on_the_guest": 3}, "lowest_empty_orbital": {"eV": 5.2, "percent_on_the_guest": 1}}}}}, "structure": {"host": {"relaxed_in": "r²SCAN", "relaxed_by": "our DFT code", "cell": {"a": 11.845, "b": 3.271, "c": 5.736, "beta": 118.34}, "sites": [["Y", "2a", 0, 0, 0], ["Al", "2a", 0.2359, 0, 0.8852], ["Al", "2a", 0.4979, 0, 0.4855], ["Al", "2a", 0.7508, 0, 0.414], ["N", "2a", 0.053, 0, 0.6809], ["N", "2a", 0.3036, 0, 0.2896], ["N", "2a", 0.5731, 0, 0.2669], ["N", "2a", 0.7878, 0, 0.784]], "starting_structure": "an ordered model of a disordered alloy, made by putting other elements into a structure from the Materials Project or the Crystallography Open Database and relaxing it with the learned potential PET-OMat"}, "defect_in_r²SCAN": {"supercell_vectors_Å": [[0.0, -9.812, 0.0], [9.133, 0.0, 5.029], [-8.634, -4.906, 5.067]], "the_16_nearest_atoms_from_the_guest_by_charge_Å": {"+4, not settled": [["N", -2.24, 0.05, 0.25], ["N", -0.23, -2.38, -0.04], ["N", 0.73, -0.52, -2.41], ["N", 1.46, -0.56, 2.18], ["Al", 1.33, -2.22, 1.13], ["Al", 2.1, 1.12, 1.64], ["Al", -0.19, -2.23, -1.99], ["N", 2.83, 1.08, 0.01], ["Y", 2.7, -0.56, -1.32], ["Al", -0.21, 1.02, -2.91], ["N", -2.92, -0.39, 1.22], ["Y", -0.32, -0.44, 3.46], ["N", -2.43, -0.44, 2.51], ["N", 2.84, -2.15, 0.09], ["Al", -1.75, 3.2, 0.91], ["Y", 2.34, 2.69, -1.3]], "+1, not settled": [["N", 0.6, 1.98, -0.68], ["N", 0.61, -1.98, -0.68], ["N", -2.2, 0.0, 0.3], ["N", -1.65, 0.02, 1.62], ["N", 2.13, 0.0, 1.51], ["Al", 2.15, -1.69, 0.5], ["Al", 2.15, 1.7, 0.5], ["Y", 0.39, 0.01, 2.92], ["Al", 0.62, -1.68, -2.59], ["Al", 0.62, 1.7, -2.59], ["Y", -2.43, -1.47, -1.73], ["Y", -2.44, 1.47, -1.74], ["Al", -0.56, -3.29, 0.07], ["Al", -0.57, 3.29, 0.07], ["N", 1.51, 0.01, -3.05], ["Al", -2.29, -1.77, 2.53]], "0": [["N", -2.17, 0.0, 0.15], ["N", 0.65, 1.99, -0.68], ["N", 0.66, -1.98, -0.68], ["N", -1.64, 0.0, 1.63], ["N", 2.17, 0.0, 1.51], ["Al", 2.19, -1.69, 0.5], ["Al", 2.19, 1.7, 0.5], ["Y", 0.42, 0.0, 2.91], ["Al", 0.67, -1.69, -2.59], ["Al", 0.67, 1.69, -2.59], ["Y", -2.38, -1.48, -1.69], ["Y", -2.39, 1.48, -1.69], ["Al", -0.53, -3.3, 0.07], ["Al", -0.53, 3.3, 0.07], ["N", 1.56, 0.0, -3.05], ["Al", -2.22, -1.74, 2.47]], "-1": [["N", -2.12, 0.01, -0.7], ["N", 0.96, -1.92, -0.8], ["N", 0.96, 1.92, -0.8], ["N", -1.06, 0.0, 2.11], ["N", 2.61, 0.0, 1.29], ["Y", 1.05, -0.01, 2.84], ["Al", 2.53, -1.68, 0.3], ["Al", 2.53, 1.68, 0.3], ["Al", -0.17, -3.27, -0.06], ["Al", -0.17, 3.28, -0.06], ["Y", -2.03, -1.6, -2.06], ["Y", -2.04, 1.64, -2.06], ["Al", 1.06, 1.67, -2.71], ["Al", 1.07, -1.68, -2.71], ["Al", -1.78, -1.69, 2.44], ["Al", -1.78, 1.69, 2.44]], "-2": [["N", -2.08, -0.01, -0.87], ["N", -0.82, 0.0, 2.17], ["N", 1.07, 1.91, -0.8], ["N", 1.07, -1.92, -0.79], ["N", 2.75, 0.0, 1.27], ["Y", 1.21, 0.0, 2.87], ["Al", 2.64, 1.66, 0.29], ["Al", 2.64, -1.67, 0.29], ["Al", -0.05, 3.27, -0.06], ["Al", -0.05, -3.28, -0.06], ["Y", -1.92, 1.63, -2.11], ["Y", -1.93, -1.64, -2.11], ["Al", -1.6, 1.63, 2.43], ["Al", -1.6, -1.63, 2.43], ["Al", -3.36, 0.0, 0.36], ["Al", 1.19, 1.67, -2.71]]}}}, "notes": {"on all the methods": ["Charges from +4 to −2 were calculated, in a supercell of 72 atoms whose images lie 9.8 Å apart. There, at one mean-value k-point, away from Γ, VASP relaxed 205 defect structures with PBEsol, and then, with r²SCAN, the best at each charge that the defect held. A relaxation stops, often at its first step in the second functional, once it is predicted to gain under 4 meV more in the first or 8 meV in the second (16 after its first step), and that gain is counted. One that runs out of steps may have up to 50 meV left. The size correction (after Kumagai and Oba) uses a static permittivity of 9.7 to 11.6 by axis. Of the structures in PBEsol, 68 began from random distortions on the reported site, at charges of +4, +3, +2, +1, 0, −1 and −2, and 37 of these came to no usable end. Where PBEsol left other forms near the best there, the lowest few were relaxed in r²SCAN too. Last, 13 in PBEsol began from the best structure of a nearby charge. That stage found no clearly lower state that is counted. Each of three sites of Al had its own search through the charges. The numbers here are for the site Al3, on which the defect costs least in r²SCAN, to within 0.05 eV, at a charge of 0.", "The levels on the other sites are only for information, and are from r²SCAN's energies in the first supercell, counted from HSE06's valence-band top. On Al1 it costs 0.46 eV less in mid-gap, and has (+3/−1) at 0.84 eV; (−1/−2) at 1.50 eV. On Al2 it costs 0.38 eV more in mid-gap, and has (+2/+1) at 0.46 eV; (+1/−1) at 0.83 eV; (−1/−2) at 1.49 eV.", "This Na has no valence electron left to give once the defect's charge is −2, so at 0 and +4 the further holes are on the host's atoms.", "Only the nearest neighbours are listed, so longer bonds may be left out.", "An element's sites are numbered in the order in which the structure lists them.", "Every value leaves out spin–orbit coupling, which in r²SCAN hardly changes the host's gap.", "The host was relaxed with its symmetry kept. On a coarser k-mesh that both codes took, VASP's gap with the supercell's PAW files differs from our DFT code's in HSE06 by −0.021 eV (−0.6%), and in DD-RSH-CAM by −0.032 eV (−0.8%).", "DD-RSH-CAM's share of exact exchange comes from the electronic permittivity in r²SCAN, and wasn't made self-consistent. Fitted to the screening in the random-phase approximation on r²SCAN's bands, its inverse range is 1.39 Å⁻¹.", "The search can still miss a lower structure. In 91 settled defects of a random sample, twelve further random starting structures at each charge that they held lowered the least energy at some Fermi level by over 0.1 eV in 11, in r²SCAN's first supercell. The median of those falls was 0.4 eV (17% of the gap), and the largest 1.9 eV. Counting unstable charges too, 27 of 424 states fell by over 0.1 eV. This record's values include no such further random structures.", "To scale any error here, 0.1 eV is 2.7% of this crystal's gap in HSE06. The tests and other runs of ours that the methods' notes cite mostly used earlier builds of the programs."], "on r²SCAN": ["Aligned by the mean electrostatic potential, HSE06's valence-band top lies 0.67 eV below r²SCAN's, and its conduction-band bottom 0.05 eV above r²SCAN's, whose gap is 2.99 eV with the supercell's settings. Unless it is said below, a deep level stays put while those edges move, so its depth changes by that edge's shift.", "With r²SCAN, VASP also relaxed the states that are stable or nearly so in a larger supercell, of 144 atoms whose images lie 12.4 Å apart, and corrected them likewise. That changed their energies by −0.10 eV at +4, +0.21 eV at +3, +0.16 eV at +2, +0.08 eV at +1, +0.05 eV at 0, −0.03 eV at −1, −0.03 eV at −1 with the hole trapped, +0.04 eV at −1 with the hole trapped in another way and −0.10 eV at −2. The results include those changes, while the structures and the relaxation that follows a capture are the first cell's. Any other charge takes the change of the nearest one that was repeated without a trapped carrier. Counting from the valence-band top, the first cell alone gave (+4/+1) at 0.79 eV; (+1/0) at 0.92 eV; (0/−1) at 1.33 eV; (−1/−2) at 1.58 eV. Not all of that is settled.", "At a charge of −2, it has 4 N at 2.25 to 2.33 Å, where Al had 4 N at 1.86 to 2.00 Å. At a charge of −1, with one unpaired electron and 74% of the atoms' spin on two N, it has 4 N at 2.23 to 2.36 Å, where Al had 4 N at 1.86 to 2.00 Å. At a charge of 0, it has 5 N at 2.18 to 2.64 Å, where Al had 4 N at 1.86 to 2.00 Å, and lies 0.6 Å off the site, and 2 N atoms have moved 0.6 to 0.8 Å off their sites, and two N have formed a bond of 1.57 Å. At a charge of +1, with one unpaired electron and 59% of the atoms' spin on one N, it has 5 N at 2.18 to 2.61 Å, where Al had 4 N at 1.86 to 2.00 Å, and lies 0.7 Å off the site, and one N atom has moved 0.9 Å off its site, and two N have formed a bond of 1.43 Å. At a charge of +4, it has 4 N at 2.25 to 2.68 Å, where Al had 4 N at 1.86 to 2.00 Å (of which 2 N are now 3.19 to 3.52 Å away), and lies 1.7 Å off the site, and one N atom has moved 2.0 Å off its site, and two N have formed a bond of 1.26 Å.", "These energies put the crystal 276 meV per atom above its competing phases of other formulas, so it is taken as level with them, which narrows the chemical potentials' range or fixes them.", "At a charge of −1 the defect can capture an electron from the conduction-band bottom, which frees 2.20 eV. The atoms then move, by 1.8 amu^½ Å in mass-weighted distance, and give 0.56 eV to phonons, so the emission peaks at 1.64 eV. Of that relaxation, 0.16 eV is the correction for the cell's size, mostly for the ions' polarisation beyond it. The motion and its forces are only those within the cell. By the forces that set off that motion, the phonons' mean energy is 66 meV, and so the Huang–Rhys factor is 8.5. That makes the band 0.45 eV wide at half its height in the cold, and 0.49 eV at 300 K. The two states' parabolas cross 1.2 eV up, which is the classical barrier to capture without light. Any error in HSE06's gap passes into these energies. Stiff modes rule the phonons' mean energy, so the Huang–Rhys factor is a lower bound. In our tests of an earlier version of this method in GaN, emission peaks were 0.15 to 0.9 eV too low, or 4 to 26% of its gap.", "At a charge of +1, but for the move of the valence-band top to HSE06's, holes are bound hardly more deeply than in the perfect crystal, if at all, and may lie on the host. So that charge isn't counted. Whether a charge more positive than 0 is stable isn't known, since that turns on an energy that this method can't give.", "These numbers aren't settled, and are only for information. Counted from the valence-band top, the runs put the level (+4/+1) at 0.85 eV and the level (+1/0) at 0.89 eV.", "N₂ is taken as no richer than at 1000 K and 1 bar, and all else is at 0 K. With the Fermi level less than 0.70 eV below the conduction-band bottom its energy is below zero, so it would form until it had pushed the Fermi level back. No growth is in equilibrium with so unstable a crystal. ", "The supercell's shape and volume were held, and the strain around this Na reaches its images, so the formation energies may be too high or too low.", "HSE06 often makes so wide a gap too narrow, by a few tenths of an eV or, in the widest, by over 2 eV, so levels may lie further from one edge or both than is given, and one just inside the true gap may be missed. The edges' error also passes into the formation energies of charged states, and of those with a shallow or localised carrier.", "The chemical potentials rest on energies at 0 K in r²SCAN, by our DFT code, of the elements, the host and any competing phases, each relaxed within its symmetry and searched for lower magnetic states in small cells. Those phases were picked from lists of known and predicted crystals by earlier calculations and learned potentials' estimates, so one may have been missed. Unmeasured cells that seem to be only the host with a little of the guest weren't counted."], "on HSE06": ["Our DFT code then relaxed the perfect cell and nine of the defect's structures in HSE06, on the same lattice. The perfect cell's atoms moved by up to 0.01 Å, which gained 0.02 eV, and the defect's structures were given the same moves beforehand. The valence-band top and the gap of 3.73 eV are HSE06's by our DFT code for the crystal's own cell, whose atoms were relaxed likewise, but on a k-mesh and with its symmetry kept. That widened the gap by 0.02 eV.", "The study in r²SCAN has these doubts. At a charge of +1, but for the move of the valence-band top to HSE06's, holes are bound hardly more deeply than in the perfect crystal, if at all, and may lie on the host. So that charge isn't counted. Whether a charge more positive than 0 is stable isn't known, since that turns on an energy that this method can't give. The hybrid started only from its structures, so a level beside a charge of +1 isn't settled here either.", "At each structure's end our DFT code searched for a lower electronic state, with the net spin free. The atoms were held in that search, so it can miss a state that is lower only once they have moved. For the states that count it found none more than 0.03 eV lower.", "With r²SCAN, VASP also relaxed the states that are stable or nearly so in a larger supercell, of 144 atoms whose images lie 12.4 Å apart, and corrected them likewise. That changed their energies by −0.10 eV at +4, +0.21 eV at +3, +0.16 eV at +2, +0.08 eV at +1, +0.05 eV at 0, −0.03 eV at −1 and −0.10 eV at −2. HSE06 wasn't run in that cell, and its energies at those charges are given the same changes. Any other charge takes the change of the nearest one that was repeated without a trapped carrier. Where its own hole is spread and not trapped, that state takes the change of the one without it.", "As the Fermi level rises through the gap, the defect's charge seems to go from +4 to 0, then −2. (+4/0) isn't settled, and came out 0.93 eV above the valence-band top and 2.80 eV below the conduction-band bottom. It takes more than one electron at once (negative U), and there the charge +3 lies 0.28 eV higher, +2 lies 0.40 eV higher and +1 lies 0.13 eV higher. (0/−2) lies 1.32 eV above the valence-band top and 2.41 eV below the conduction-band bottom. It takes more than one electron at once, but there the charge −1 lies 0.02 eV higher, so near that a negative U isn't shown.", "Counting from the valence-band top, the study from r²SCAN's energies, in HSE06's gap of 3.71 eV on r²SCAN's structure, has (+4/+1) at 0.85 eV; (+1/0) at 0.89 eV; (0/−1) at 1.26 eV; (−1/−2) at 1.51 eV. Not all of that study's levels are settled.", "At a charge of −2, it has 4 N at 2.26 to 2.33 Å, where Al had 4 N at 1.86 to 2.00 Å. At a charge of 0, it has 5 N at 2.18 to 2.64 Å, where Al had 4 N at 1.86 to 2.00 Å, and lies 0.6 Å off the site, and 2 N atoms have moved 0.6 to 0.8 Å off their sites, and two N have formed a bond of 1.58 Å. At a charge of +4, it has 4 N at 2.24 to 2.69 Å, where Al had 4 N at 1.86 to 2.00 Å (of which 2 N are now 3.14 to 3.48 Å away), and lies 1.7 Å off the site, and one N atom has moved 2.1 Å off its site, and two N have formed a bond of 1.24 Å.", "The defect's own relaxation in HSE06 gained 0.04 eV at +4, 0.03 eV at +3, 0.07 eV at +2, 0.03 eV at +1, 0.02 eV at 0, 0.04 eV at −1 and 0.01 eV at −2.", "The following capture's numbers are only for information, and aren't settled, since one of its two states isn't counted as stable. The atoms then move, by 6.5 amu^½ Å in mass-weighted distance, and give 2.66 eV to phonons, which is more than that, so it gives off no light. Of that relaxation, 0.13 eV is the correction for the cell's size, mostly for the ions' polarisation beyond it. The motion and its forces are only those within the cell. By the forces that set off that motion, the phonons' mean energy is 25 meV, and so the Huang–Rhys factor is 105. The two states' parabolas cross 0.01 eV up, which is the classical barrier to capture without light. Any error in HSE06's gap passes into these energies. That isn't among the levels above, since the state at a charge of −1 misses being stable by 0.02 eV where it comes nearest. In that state, with one unpaired electron and 61% of the atoms' spin on one N, it has 4 N at 2.22 to 2.40 Å, where Al had 4 N at 1.86 to 2.00 Å.", "HSE06 often makes so wide a gap too narrow, by a few tenths of an eV or, in the widest, by over 2 eV, so levels may lie further from one edge or both than is given, and one just inside the true gap may be missed."], "on DD-RSH-CAM": ["Our DFT code then relaxed the perfect cell and nine of the defect's structures in DD-RSH-CAM, on the same lattice. The perfect cell's atoms moved by up to 0.01 Å, which gained 0.03 eV, and the defect's structures were given the same moves beforehand. The valence-band top and the gap of 4.26 eV are DD-RSH-CAM's by our DFT code for the crystal's own cell, whose atoms were relaxed likewise, but on a k-mesh and with its symmetry kept. That widened the gap by 0.04 eV. DD-RSH-CAM's share of exact exchange falls from 100% at short range to 20% at long range, which is the inverse of the crystal's electronic permittivity, and is half way between at 0.3 Å.", "The study in r²SCAN has these doubts. At a charge of +1, but for the move of the valence-band top to HSE06's, holes are bound hardly more deeply than in the perfect crystal, if at all, and may lie on the host. So that charge isn't counted. Whether a charge more positive than 0 is stable isn't known, since that turns on an energy that this method can't give. The hybrid started only from its structures, so a level beside a charge of +1 isn't settled here either.", "At each structure's end our DFT code searched for a lower electronic state, with the net spin free. The atoms were held in that search, so it can miss a state that is lower only once they have moved. For the states that count it found none more than 0.03 eV lower.", "With r²SCAN, VASP also relaxed the states that are stable or nearly so in a larger supercell, of 144 atoms whose images lie 12.4 Å apart, and corrected them likewise. That changed their energies by −0.10 eV at +4, +0.21 eV at +3, +0.16 eV at +2, +0.08 eV at +1, +0.05 eV at 0, −0.03 eV at −1 and −0.10 eV at −2. DD-RSH-CAM wasn't run in that cell, and its energies at those charges are given the same changes. Any other charge takes the change of the nearest one that was repeated without a trapped carrier. Where its own hole is spread and not trapped, that state takes the change of the one without it.", "As the Fermi level rises through the gap, the defect's charge seems to go from +4 to 0, then −1, then −2. (+4/0) isn't settled, and came out 1.48 eV above the valence-band top and 2.78 eV below the conduction-band bottom.", "Counting from the valence-band top, the study from r²SCAN's energies, in HSE06's gap of 3.7 eV, has (+4/+1) at 0.85 eV; (+1/0) at 0.89 eV; (0/−1) at 1.26 eV; (−1/−2) at 1.51 eV. That puts (+4/+1) 2.86 eV, (+1/0) 2.82 eV, (0/−1) 2.45 eV and (−1/−2) 2.20 eV below HSE06's conduction-band bottom. Not all of that study's levels are settled.", "At a charge of −2, it has 4 N at 2.27 to 2.34 Å, where Al had 4 N at 1.86 to 2.00 Å. At a charge of −1, with one unpaired electron and 70% of the atoms' spin on one N, it has 4 N at 2.23 to 2.44 Å, where Al had 4 N at 1.86 to 2.00 Å. At a charge of 0, it has 5 N at 2.18 to 2.65 Å, where Al had 4 N at 1.86 to 2.00 Å, and lies 0.6 Å off the site, and 2 N atoms have moved 0.6 to 0.8 Å off their sites, and two N have formed a bond of 1.59 Å. At a charge of +4, it has 4 N at 2.24 to 2.69 Å, where Al had 4 N at 1.86 to 2.00 Å (of which 2 N are now 3.13 to 3.45 Å away), and lies 1.7 Å off the site, and one N atom has moved 2.1 Å off its site, and two N have formed a bond of 1.22 Å.", "The defect's own relaxation in DD-RSH-CAM gained 0.10 eV at +4, 0.08 eV at +3, 0.10 eV at +2, 0.05 eV at +1, 0.03 eV at 0, 0.05 eV at −1 and 0.01 eV at −2.", "Of that relaxation, 0.17 eV is the correction for the cell's size, mostly for the ions' polarisation beyond it. The motion and its forces are only those within the cell. By the forces that set off that motion, the phonons' mean energy is 66 meV, and so the Huang–Rhys factor is 12. That makes the band 0.53 eV wide at half its height in the cold, and 0.58 eV at 300 K. The two states' parabolas cross 0.82 eV up, which is the classical barrier to capture without light. Any error in DD-RSH-CAM's gap passes into these energies. Stiff modes rule the phonons' mean energy, so the Huang–Rhys factor is a lower bound. This hybrid's light, as it's calculated here, wasn't checked against measurement.", "The search can miss holes that are trapped on separate anions, and the hybrid was given a further start for them only where its notes say so, on one choice of atoms. So a state with several holes may lie lower than any here, by some tenths of an eV or more, which would move or add levels on the valence band's side."]}, "run_times": ["HSE06 single point, with a search for lower states, in our DFT code, 2 runs (72 atoms): 341 to 871 s each on 8 vCPUs (Intel Xeon).", "HSE06 relaxation, with a search for lower states, in our DFT code, 10 runs (72 atoms): 165 to 1,184 s each on 8 vCPUs (AMD EPYC, Intel Xeon).", "HSE06 band edges of the host in our DFT code (8 atoms): 15 s on 16 vCPUs (AMD EPYC).", "HSE06 relaxation of the host's own cell in our DFT code (8 atoms): 34 s on 8 vCPUs (AMD EPYC).", "HSE06 band edges of the host in our DFT code (8 atoms): 35 s on 8 vCPUs (Intel Xeon).", "DD-RSH-CAM single point, with a search for lower states, in our DFT code, 2 runs (72 atoms): 123 to 455 s each on 8 vCPUs (AMD EPYC, Intel Xeon).", "DD-RSH-CAM relaxation, with a search for lower states, in our DFT code, 10 runs (72 atoms): 224 to 2,214 s each on 8 vCPUs (AMD EPYC, Intel Xeon).", "DD-RSH-CAM band edges of the host in our DFT code (8 atoms): 25 s on 16 vCPUs (AMD EPYC).", "DD-RSH-CAM relaxation of the host's own cell in our DFT code (8 atoms): 42 s on 8 vCPUs (AMD EPYC).", "DD-RSH-CAM band edges of the host in our DFT code (8 atoms): 39 s on 8 vCPUs (AMD EPYC).", "HSE06 single point of a reference in our DFT code, 2 runs (1 atoms): 12 to 16 s each on 8 vCPUs (AMD EPYC).", "r²SCAN single point, with a search for lower states, in our DFT code, 6 runs (72 atoms): 63 to 126 s each on 8 vCPUs (AMD EPYC, Intel Xeon).", "r²SCAN single point of a reference in our DFT code, 2 runs (1 atoms): 2 to 3 s each on 8 vCPUs (AMD EPYC).", "G₀W₀ of the host in our DFT code (8 atoms): 34 s on 16 vCPUs (Intel Xeon).", "G₀W₀ of a doped supercell in our DFT code, 2 runs (72 atoms): 36 to 235 s each on 16 vCPUs (AMD EPYC, Intel Xeon)."]}